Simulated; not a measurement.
{"material": "4 layers of InSe, stacked as AbbA BccB AbbA BaaB", "series": ["4 layers of InSe: the stacking changes"], "method": "Plane-wave PAW DFT in VASP, with static nuclei and a dipole correction, for a free-standing stack. It's relaxed in r²SCAN+rVV10 at 380 eV and 9×9 k-points, and again in each of rev-vdW-DF2, optB86b-vdW and LDA, on that method's own lattice. The lattice is the lone layer's. HSE06-D3(BJ) gives single points on the r²SCAN+rVV10 structures, at 350 eV and 6×6 k-points. Levels are generalised Kohn–Sham ones, on the mesh and the lines of symmetry, or for HSE06 on its mesh and at the main method's edges and valleys. Spin–orbit coupling is left out unless it's named, and starts with spin were tried in r²SCAN+rVV10. Each layer's type of structure is assumed, and it may never have been made in that form. The stacking is chosen, and keeps its threefold symmetry. It needn't be the lowest. The FFT grids are set by hand, so that compared runs share them, and VASP warns wherever one is under its accurate size.", "definitions": "A stacking's letters are its planes' sites from the bottom, with capitals for the anions and a space between layers. Two layers are parallel if the sites run the same way from the first plane of each to its second. The binding energy is against the layers alone on the same lattice, per area of one interface, and a spacing is between the facing planes of atoms. The potential's step is the electrostatic potential in the vacuum above less that below, and so is positive where the dipole points up. An electron's vacuum level is that much higher below than above. The polarisation is the dipole per area, which is ε₀ times the step. The moved electrons are those that cross the middle of a gap as the layers are put together.", "known_errors": ["Against measurements, r²SCAN+rVV10's mean absolute error, as a share of their mean, is 16% for the steps of BN's and four dichalcogenides' parallel stacks of 2 to 6 layers (chiefly Wang et al., arXiv:2108.07659, and Cao et al., arXiv:2407.20303; 14 values, mostly too low; 18% in changes between like cases, with 13 of 16 the right way; mark met); 0.3% for hexagonal layers' lattice constants, against their bulk crystals' (11 values, mostly too high; 2.2% in changes between like cases, with 53 of 53 the right way; mark met); 1.6% for the distances between layers' middles, against their bulk crystals' (13 values, mostly too high; 3.4% in changes between like cases, with 67 of 67 the right way; mark met). The marks are our own, and were set beforehand.", "r²SCAN+rVV10's steps are 10% off measured ones in bilayers and 20% in thicker stacks, for BN and dichalcogenides. It puts MoS₂'s above those of WS₂, MoSe₂ and WSe₂, where the one study of all four puts it lowest.", "The LDA has no long-range dispersion. Its binding energies in an early sample of bilayers differ from r²SCAN+rVV10's by 34% (144 cases, mostly below, and 50% at worst).", "Band edges and gaps weren't checked against measurements. These methods' gaps, HSE06's included, are usually under a free layer's quasiparticle gap."], "layers": [{"layer": "InSe", "structure": "of GaSe's type", "r²SCAN+rVV10": {"own_lattice_constant_A": 4.005, "strain_percent": 0.0, "size_of_its_own_step_V": 0.0}}], "each_layer_against_the_one_below": ["parallel", "parallel", "antiparallel"], "lattice_constant_A": {"r²SCAN+rVV10": 4.005, "rev-vdW-DF2": 4.035, "optB86b-vdW": 4.022, "LDA": 3.951}, "binding_energy_meV_per_A2": {"r²SCAN+rVV10": 14.87, "LDA": 10.08}, "spacings_from_the_bottom_A": {"r²SCAN+rVV10": [3.122, 3.114, 3.166], "rev-vdW-DF2": [3.008, 3.004, 3.079], "optB86b-vdW": [3.008, 3.004, 3.074], "LDA": [2.866, 2.87, 2.951]}, "potential's_step_mV": {"r²SCAN+rVV10": -1.0, "rev-vdW-DF2": -2.9, "optB86b-vdW": -2.3, "LDA": -3.5, "HSE06-D3(BJ)": -0.9}, "methods_agree_on_its_sign": "too small to tell in some", "polarisation_pC_per_m": {"r²SCAN+rVV10": -0.009, "rev-vdW-DF2": -0.026, "optB86b-vdW": -0.02, "LDA": -0.031, "HSE06-D3(BJ)": -0.008}, "rise_of_the_mean_potential_at_the_atoms_from_each_layer_to_the_next_mV": {"r²SCAN+rVV10": [11.5, 2.0, -14.5], "rev-vdW-DF2": [9.7, 8.8, -22.4], "rev-vdW-DF2 with spin–orbit coupling": [9.6, 9.1, -22.5], "optB86b-vdW": [8.6, 8.9, -20.7], "LDA": [1.8, 15.3, -22.0], "HSE06": [13.0, 0.0, -13.8]}, "electrons_moved_up_across_each_gap_1e12_per_cm2": {"r²SCAN+rVV10": [0.22, -0.33, 0.13]}, "gap_eV": {"r²SCAN+rVV10": 1.179, "rev-vdW-DF2": 0.601, "rev-vdW-DF2 with spin–orbit coupling": 0.586, "optB86b-vdW": 0.676, "LDA": 0.682, "HSE06": 1.512}, "valence_and_conduction_edges_against_the_vacuum_above_eV": {"r²SCAN+rVV10": [-5.728, -4.549], "rev-vdW-DF2": [-5.637, -5.036], "rev-vdW-DF2 with spin–orbit coupling": [-5.612, -5.026], "optB86b-vdW": [-5.61, -4.933], "LDA": [-5.553, -4.871], "HSE06": [-5.936, -4.424]}, "their_places": {"r²SCAN+rVV10": ["0.11 of the way from Γ to K, with 16%, 36%, 35% and 14% on the layers from the bottom", "Γ, with 20%, 32%, 30% and 19% on the layers from the bottom"], "rev-vdW-DF2 with spin–orbit coupling": ["0.15 of the way from Γ to K, with 17%, 36%, 34% and 14% on the layers from the bottom", "Γ, with 24%, 28%, 26% and 22% on the layers from the bottom"], "HSE06": ["0.11 of the way from Γ to K, with 15%, 36%, 35% and 14% on the layers from the bottom", "Γ, with 19%, 32%, 30% and 18% on the layers from the bottom"]}, "r²SCAN+rVV10_structure": {"cell_A": [[3.4685, -2.0026, 0.0], [3.4685, 2.0026, 0.0], [0.0, 0.0, 45.0]], "fractional_positions": {"Se": "0.0000 0.0000 0.1582; 0.0000 0.0000 0.2770; 0.3333 0.3333 0.3464; 0.3333 0.3333 0.4651; 0.0000 0.0000 0.5343; 0.0000 0.0000 0.6532; 0.3333 0.3333 0.7235; 0.3333 0.3333 0.8423", "In": "0.3333 0.3333 0.1866; 0.3333 0.3333 0.2486; 0.6667 0.6667 0.3748; 0.6667 0.6667 0.4367; 0.3333 0.3333 0.5628; 0.3333 0.3333 0.6247; 0.0000 0.0000 0.7519; 0.0000 0.0000 0.8139"}}, "run_times": ["r²SCAN+rVV10 relaxation in VASP, 3 runs (4 atoms): 139 to 314 s each on 8 vCPUs (AMD EPYC, Intel Xeon).", "r²SCAN+rVV10 relaxation in VASP (16 atoms): 1,861 s on 16 vCPUs (AMD EPYC).", "r²SCAN+rVV10 single point and bands in VASP (16 atoms): 455 s on 32 vCPUs (AMD EPYC).", "rev-vdW-DF2 relaxation in VASP, 2 runs (4 atoms): 170 to 203 s each on 8 vCPUs (AMD EPYC).", "rev-vdW-DF2 relaxation in VASP (16 atoms): 572 s on 16 vCPUs (AMD EPYC).", "rev-vdW-DF2 single point and bands in VASP (16 atoms): 336 s on 16 vCPUs (AMD EPYC).", "rev-vdW-DF2 single point and bands with spin–orbit coupling in VASP (16 atoms): 1,735 s on 32 vCPUs (AMD EPYC).", "optB86b-vdW relaxation in VASP, 2 runs (4 atoms): 135 to 178 s each on 8 vCPUs (AMD EPYC).", "optB86b-vdW relaxation in VASP (16 atoms): 414 s on 16 vCPUs (AMD EPYC).", "optB86b-vdW single point and bands in VASP (16 atoms): 403 s on 16 vCPUs (AMD EPYC).", "LDA relaxation in VASP, 2 runs (4 atoms): 49 to 68 s each on 8 vCPUs (AMD EPYC).", "LDA relaxation in VASP (16 atoms): 359 s on 16 vCPUs (AMD EPYC).", "LDA single point and bands in VASP (16 atoms): 444 s on 16 vCPUs (AMD EPYC).", "r²SCAN+rVV10 single points with spin in VASP (16 atoms): 1,508 s on 16 vCPUs (AMD EPYC).", "r²SCAN+rVV10 single points of the layers, together and alone, in VASP (16 atoms): 1,231 s on 16 vCPUs (Intel Xeon).", "HSE06-D3(BJ) single point in VASP (16 atoms): 1,544 s on 32 vCPUs (AMD EPYC)."]}